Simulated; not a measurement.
{"reaction": "[TaO(OH)₃(H₂O)₂] + C₃H₆O₃ ⇌ [Ta(C₃H₄O₃)(OH)₃(H₂O)] + 2 H₂O", "what": "Exchange of hydroxide, oxide or water for C₃H₆O₃, to give Ta(V) with 1 × L-lactate, at a net charge of 0", "ligand": {"name": "L-lactate", "as_a_neutral_molecule": "C₃H₆O₃", "SMILES_without_its_movable_protons,_and_with_its_donors_numbered": "[O-:1][C@@H](C)C([O-:2])=[O:3]"}, "about": "An equilibrium in water at 25 °C and infinite dilution, of the sort that decides what wet etches, cleans and polishes dissolve and keep in solution. A complex here has one central atom, and is given in its lowest form found, with whatever number of bound waters that has. Ions and ligands are crossed to fill series, so many of these species would really precipitate, polymerise or react further, or form too slowly to be seen, and none of that is considered.", "series": ["Exchange of hydroxide, oxide or water for C₃H₆O₃, to give M(V) with 1 × L-lactate, at a net charge of 0", "Exchange of hydroxide, oxide or water for L, with a charge of 0, to give Ta(V) with 1 × L, at a net charge of 0", "Exchange of hydroxide, oxide or water for C₃H₆O₃, to give Ta(V) with n × L-lactate, at a net charge of 0", "Exchange of hydroxide, oxide or water for C₃H₆O₃, to give Ta(V) with 1 × L-lactate, at a net charge of q"], "method": {"solvent": "There are two models of the water, both inside a continuum. The fuller one gives each solute 12 explicit outer waters, beyond any that are bound to its centre. The other has no outer waters. The continuum has no hydrogen bonds, and hydrates small or highly charged ions too weakly, so without outer waters a reaction that neutralises charge is often too favourable by many powers of ten.", "structures": "The learned potential OrbMol-v2, with a cheap continuum and corrections from DFT, searched the number of bound waters, the donors, the protons' places, the shape and the conformation. The lowest forms were then relaxed in B3LYP-D4 by PySCF, in C-PCM water with SMD's radii, with def2-SVP on H to F, def2-TZVP on heavier atoms (less the main groups' f functions), and diffuse functions on N, chalcogens and halogens. They were ranked by their free energy in ωB97M-V, the main method, less 8 kJ/mol for each bound water, which is our estimate of its gain from outer waters. The lowest was given outer waters, as were any close second and any likely form with one or two more bound waters, which may last only among outer ones. The lowest of those was then taken, by that method and the potential's vibrations, or by DFT's own where those were in doubt. It's used in every method. The model with no outer waters uses the form from which that cluster was begun, which needn't be its own lowest. Except under its clusters, a species is described below as it is with no outer waters.", "outer_waters": "The learned potential searched about 250 arrangements of the outer waters on that form, and B3LYP-D4 relaxed the whole of the likeliest cluster in which the solute keeps its protons and ligands. Its vibrations are from one-sided differences of DFT's forces, less the potential's estimate of their anharmonic error. A solute X has the chemical potential of X(H₂O)₁₂, less that of (H₂O)₁₂ at a twelfth of the liquid's concentration. One minimum so stands for the liquid's many arrangements. Bound waters may come off as it relaxes, which leaves more than 12 outer ones, and those further ones are subtracted at water's own chemical potential. The solute's conformation isn't searched again among the waters, so it may keep an inner hydrogen bond that they would really open. A free ligand, or an ion with only water's ligands, usually has the mean of two or three independent searches. Any CCSD(T) value with outer waters is ωB97M-V's, plus what CCSD(T) changes in the reaction without them, in which each proton is for this counted as H₃O⁺ less H₂O. There is none if a species has another form among the waters.", "free_energies": "All methods share the terms for nuclear motion: a rigid rotor with B3LYP-D4's unscaled harmonic vibrations, from differences of its forces, with Grimme's free-rotor entropy for modes under about 100 cm⁻¹. Small imaginary wavenumbers, which waters' nearly free turns often give, count as real. The terms include the spin's multiplicity and the symmetry number, which for a complex and its clusters is that of its donors on the nearest ideal polyhedron, halved if it's chiral and its ligand isn't. A linear complex has the whole molecule's, if that is larger. Other forms, conformers and orbital degeneracy aren't counted. Solutes are at 1 mol/L, and water is the pure liquid.", "stand_ins": "So it searched again, with a closed-shell element standing in for the centre, for the outer waters of [TaO(OH)₃(H₂O)₂], and for the outer waters of [Ta(C₃H₄O₃)(OH)₃(H₂O)]. DFT relaxed both results with the real element, and the second was taken if it was clearly lower or a new form.", "energies": "Final energies are single points by PySCF, in the def2-TZVPD basis with density fitting, in SMD's continuum of water at 25 °C, with SMD18's radii for Br and I and at least 2 Å for each metal. Elements past Kr have def2's scalar-relativistic core potentials, and there is no other relativity, no spin–orbit coupling and no counterpoise correction. The second continuum is C-PCM, with 1.2 times the van der Waals radii (1.32 Å for H, and at least 2.4 Å for metals) and no surface tensions. The values in a vacuum are on the same structures. There most ions with two or more negative charges don't bind their last electrons, which only the basis holds in. CCSD(T) is a composite estimate of its basis limit in a vacuum, with ωB97M-V's solvation energy added: Hartree–Fock in quadruple zeta, MP2's correlation extrapolated from triple and quadruple zeta (both by PySCF), and Psi4's DLPNO-CCSD(T) less its local MP2 in triple zeta, with its normal cut-offs, but for a tight one on pairs and looser ones on triples. The bases are jun-cc-pV(n+d)Z for H, B to F and Al to Cl, cc-pwCVnZ for the d block, and aug-cc-pwCVnZ less its highest diffuse shell for the heavier p block, with core potentials from Cu on. The d block's outer cores and the heavier p block's d shells are correlated, and other cores are frozen. On 14 small reactions of ours, the local approximation was 0.014 eV (0.6% of their mean size) from canonical CCSD(T) on average, and at most 0.04 eV (3%), and bound every complex a little too weakly. The local approximation can err more for a metal's oxo ions than for other species. On seven such reactions it was within 0.04 eV of canonical CCSD(T) for four, and off by 1.0, 2.2 and 2.3 powers of ten for the rest, the last being for HMnO₄'s pKa with no outer waters, which it puts at −2.0 against the canonical −4.3 (about 50% off).", "water": "With outer waters, a water molecule's chemical potential is the step from (H₂O)₁₂ to (H₂O)₁₃, by the means of about 16 searches of each. Without them, it's that of one molecule in the continuum, at 55.34 mol/L.", "properties": "Charges, spins and Wiberg's bond orders are of ωB97M-V's orbitals in SMD, in intrinsic atomic orbitals that are built on the free atoms' Hartree–Fock orbitals. The frontier levels are that calculation's too, where the lowest empty one is often a diffuse state, and the dipole is about the centre of mass.", "tests": "Of 464 species that were searched again with twice the starts, 13 came out over 14 kJ/mol lower with outer waters, which is 2.5 powers of ten in a constant, and 13 as much higher. The largest fall was 25 kJ/mol. Of 925 searches of outer waters on ions that had several, 1 ended over 25 kJ/mol above their middle one, or the lower of two. Such a stray is left out, but wouldn't be noticed in a complex with a ligand, which nearly always has only one. In 189 reactions with no outer waters, ωB97M-V/def2-QZVPPD was 2.9 kJ/mol from the main method on average (4.2% of their free energies' mean size). In 189 reactions with no outer waters, ωB97M-V by Psi4 was 0.9 kJ/mol from the main method on average (1.3% of their free energies' mean size).", "runs": "The runs below include those on rival forms, whose warnings needn't apply to the forms that are used."}, "results": [{"model": "with 12 outer waters", "equation": "[TaO(OH)₃(H₂O)₂] + C₃H₆O₃ ⇌ [Ta(C₃H₄O₃)(OH)₃(H₂O)] + 2 H₂O", "known_error": "We found too few measured constants of this sort to check it. As a rough guide, this is the check of our binding constants. Against 553 binding constants that were measured, or follow from measured constants, ωB97M-V's values with 12 outer waters were 2.5 powers of ten off on average (50% of their mean size), with a mean error of +1.8.", "scatter": "Independent searches of one solute's outer waters scatter by about 6 kJ/mol, which here is a standard deviation of about 1.4 in the value.", "log₁₀ K of exchange": {"ωB97M-V": 7.8, "PBE0-D3(BJ)": 9.6, "r²SCAN-D4": 8.5}}, {"model": "with no outer waters", "equation": "[TaO(OH)₃(H₂O)₂] + C₃H₆O₃ ⇌ [Ta(C₃H₄O₃)(OH)₃(H₂O)] + 2 H₂O", "known_error": "We found too few measured constants of this sort to check it. As a rough guide, this is the check of our binding constants. Against 553 binding constants that were measured, or follow from measured constants, ωB97M-V's values with no outer waters were 9.3 powers of ten off on average (185% of their mean size), with a mean error of +9.3.", "log₁₀ K of exchange": {"ωB97M-V": 10.0, "PBE0-D3(BJ)": 10.3, "r²SCAN-D4": 10.0, "LC-ωPBE-D3(BJ)": 10.9}, "in_another_continuum": {"ωB97M-V in C-PCM": 10.9}}], "free_energy's_parts_kJ_per_mol": {"ωB97M-V energy in a vacuum": -129.3, "ωB97M-V SMD solvation": 84.1, "B3LYP-D4 nuclear motion, with spin and symmetry": -11.7, "total with no outer waters": -57.0, "ωB97M-V change to the model with outer waters": 12.5, "total with 12 outer waters": -44.4}, "species": [{"species": "[TaO(OH)₃(H₂O)₂]", "spin": "singlet", "coordination_number": 6, "shape": "distorted octahedral", "opposite_each_other": ["H₂O and O", "H₂O and OH", "OH and OH"], "bonds_to_the_centre": [{"donor": "O", "B3LYP-D4_lengths_Å": [1.771], "ωB97M-V_bond_orders": [1.7]}, {"donor": "OH", "B3LYP-D4_lengths_Å": [1.96, 1.98, 1.981], "ωB97M-V_bond_orders": [0.83, 0.78, 0.77]}, {"donor": "H₂O", "B3LYP-D4_lengths_Å": [2.268, 2.445], "ωB97M-V_bond_orders": [0.3, 0.19]}], "ωB97M-V_charges_e": {"Ta": 1.89, "OH, on average": -0.46, "H₂O, on average": 0.16, "O": -0.81}, "most_positive_proton": {"on": "O", "ωB97M-V_charge_e": 0.441, "B3LYP-D4_bond_length_Å": 0.971}, "ωB97M-V_levels_eV": {"highest filled": -10.552, "lowest empty": 0.612}, "ωB97M-V_dipole_D": 18.75, "ωB97M-V_SMD_solvation_energy_kJ_per_mol": -246.6, "CCSD_T1_diagnostic": 0.0189, "B3LYP-D4_zero_point_energy_kJ_per_mol": 237.2, "symmetry_number": 1, "searched": {"relaxations by the learned potential": 264, "constitutions ranked by DFT": 14, "forms that DFT began to relax": 7}, "other_forms": [{"form": "[Ta(OH)₅(H₂O)]", "spin": "singlet", "shape": "octahedral", "donors": {"OH": 5, "H₂O": 1}, "free_energy_above_it_with_no_outer_waters_kJ_per_mol": {"ωB97M-V": -6.3, "PBE0-D3(BJ)": -4.6, "r²SCAN-D4": -7.1, "LC-ωPBE-D3(BJ)": -8.1}}, {"form": "[Ta(OH)₅]", "spin": "singlet", "shape": "trigonal bipyramidal", "donors": {"OH": 5}, "free_energy_above_it_with_no_outer_waters_kJ_per_mol": {"ωB97M-V": 4.1, "PBE0-D3(BJ)": -0.4, "r²SCAN-D4": 3.8, "LC-ωPBE-D3(BJ)": -0.5}}], "forms_compared_with_outer_waters": {"about": "Each is from its own search, and as DFT left it. Their free energies are by ωB97M-V and the learned potential's vibrations, and are unsure by about 10 kJ/mol. ", "forms": [{"form": "[TaO(OH)₃(H₂O)₂]", "spin": "singlet", "shape": "octahedral", "donors": {"OH": 3, "H₂O": 2, "O": 1}, "free_energy_kJ_per_mol": 0}, {"form": "[Ta(OH)₅(H₂O)]", "spin": "singlet", "shape": "octahedral", "donors": {"OH": 5, "H₂O": 1}, "free_energy_kJ_per_mol": 1}]}, "its_clusters_with_outer_waters": [{"hydrogen_bonds_given_to_the_outer_waters": 6, "hydrogen_bonds_taken_from_them": 4, "ωB97M-V_charge_on_them_e": 0.1, "B3LYP-D4_bonds_to_the_centre_Å": {"O": [1.796], "OH": [1.96, 1.962, 2.007], "H₂O": [2.196, 2.381]}, "ωB97M-V_chemical_potential_less_that_with_no_outer_waters_kJ_per_mol": -24.8}, {"hydrogen_bonds_given_to_the_outer_waters": 7, "hydrogen_bonds_taken_from_them": 6, "ωB97M-V_charge_on_them_e": 0.1, "B3LYP-D4_bonds_to_the_centre_Å": {"O": [1.787], "OH": [1.928, 1.988, 2.009], "H₂O": [2.242, 2.423]}, "ωB97M-V_chemical_potential_less_that_with_no_outer_waters_kJ_per_mol": -14.5}]}, {"species": "C₃H₆O₃", "spin": "singlet", "the_ligands'_movable_protons_are_on": {"alcohol O": 1, "carboxyl O": 1}, "most_positive_proton": {"on": "O", "ωB97M-V_charge_e": 0.423, "B3LYP-D4_bond_length_Å": 0.983}, "ωB97M-V_most_negative_donor's_charge_e": -0.63, "ωB97M-V_levels_eV": {"highest filled": -10.341, "lowest empty": 0.957}, "ωB97M-V_dipole_D": 5.71, "ωB97M-V_SMD_solvation_energy_kJ_per_mol": -52.0, "CCSD_T1_diagnostic": 0.0137, "B3LYP-D4_zero_point_energy_kJ_per_mol": 247.4, "symmetry_number": 1, "searched": {"relaxations by the learned potential": 132, "constitutions ranked by DFT": 1, "forms that DFT began to relax": 4}, "its_clusters_with_outer_waters": [{"hydrogen_bonds_given_to_the_outer_waters": 2, "hydrogen_bonds_taken_from_them": 3, "ωB97M-V_charge_on_them_e": 0.04, "ωB97M-V_chemical_potential_less_that_with_no_outer_waters_kJ_per_mol": 10.1}, {"hydrogen_bonds_given_to_the_outer_waters": 2, "hydrogen_bonds_taken_from_them": 3, "ωB97M-V_charge_on_them_e": 0.05, "ωB97M-V_chemical_potential_less_that_with_no_outer_waters_kJ_per_mol": 19.7}, {"hydrogen_bonds_given_to_the_outer_waters": 2, "hydrogen_bonds_taken_from_them": 3, "ωB97M-V_charge_on_them_e": 0.04, "ωB97M-V_chemical_potential_less_that_with_no_outer_waters_kJ_per_mol": 4.3}]}, {"species": "[Ta(C₃H₄O₃)(OH)₃(H₂O)]", "spin": "singlet", "coordination_number": 6, "shape": "distorted octahedral", "opposite_each_other": ["H₂O and OH", "OH and alcohol O of C₃H₄O₃", "OH and carboxyl O of C₃H₄O₃"], "bonds_to_the_centre": [{"donor": "alcohol O of C₃H₄O₃", "B3LYP-D4_lengths_Å": [1.945], "ωB97M-V_bond_orders": [0.87]}, {"donor": "carboxyl O of C₃H₄O₃", "B3LYP-D4_lengths_Å": [2.12], "ωB97M-V_bond_orders": [0.48]}, {"donor": "OH", "B3LYP-D4_lengths_Å": [1.917, 1.93, 1.932], "ωB97M-V_bond_orders": [0.96, 0.92, 0.91]}, {"donor": "H₂O", "B3LYP-D4_lengths_Å": [2.299], "ωB97M-V_bond_orders": [0.28]}], "ωB97M-V_charges_e": {"Ta": 1.99, "C₃H₄O₃": -1.05, "OH, on average": -0.37, "H₂O": 0.18}, "most_positive_proton": {"on": "O", "ωB97M-V_charge_e": 0.442, "B3LYP-D4_bond_length_Å": 0.972}, "ωB97M-V_levels_eV": {"highest filled": -10.066, "lowest empty": 0.707}, "ωB97M-V_dipole_D": 10.22, "ωB97M-V_SMD_solvation_energy_kJ_per_mol": -153.0, "CCSD_T1_diagnostic": 0.0179, "B3LYP-D4_zero_point_energy_kJ_per_mol": 356.3, "symmetry_number": 1, "searched": {"relaxations by the learned potential": 176, "constitutions ranked by DFT": 32, "forms that DFT began to relax": 9}, "B3LYP-D4_harmonic_wavenumbers_cm⁻¹": "61 84 104 136 163 169 178 191 204 223 228 245 268 271 275 284 305 320 363 406 446 475 506 527 569 599 608 642 642 660 681 776 876 947 1060 1121 1131 1289 1325 1336 1380 1441 1445 1576 1689 3037 3042 3134 3139 3738 3793 3816 3818 3823", "B3LYP-D4_atoms_Å": "Ta 0.000 0.000 0.000; O 0.155 -1.719 -0.897; C -0.842 -2.305 -1.708; C -1.283 -3.664 -1.174; C -2.003 -1.304 -1.792; O -1.806 -0.224 -1.089; O -3.009 -1.513 -2.465; H -0.445 -2.422 -2.732; H -2.044 -4.103 -1.836; H -0.420 -4.345 -1.135; H -1.706 -3.567 -0.162; O 1.415 -0.256 1.287; O -1.245 -1.199 1.517; O -0.950 1.480 0.800; O 1.012 1.000 -1.285; H 1.411 -0.836 2.063; H -1.266 -0.860 2.427; H -1.048 -2.149 1.583; H -1.890 1.698 0.725; H 1.076 1.968 -1.270", "its_clusters_with_outer_waters": [{"hydrogen_bonds_given_to_the_outer_waters": 5, "hydrogen_bonds_taken_from_them": 6, "ωB97M-V_charge_on_them_e": 0.09, "B3LYP-D4_bonds_to_the_centre_Å": {"alcohol O of C₃H₄O₃": [1.978], "carboxyl O of C₃H₄O₃": [2.125], "OH": [1.883, 1.929, 1.964], "H₂O": [2.255]}, "ωB97M-V_chemical_potential_less_that_with_no_outer_waters_kJ_per_mol": -13.8}], "the_first_cluster's_B3LYP-D4_atoms_Å": "Ta 0.000 0.000 0.000; O 0.575 -1.578 -1.044; C -0.272 -2.337 -1.883; C -0.432 -3.773 -1.388; C -1.614 -1.603 -1.947; O -1.682 -0.571 -1.166; O -2.538 -1.969 -2.678; H 0.145 -2.344 -2.906; H -1.076 -4.339 -2.076; H 0.552 -4.263 -1.350; H -0.878 -3.791 -0.384; O 1.545 0.071 1.211; O -0.659 -1.584 1.463; O -1.339 1.061 0.895; O 0.712 1.358 -1.093; H 1.665 -0.469 2.032; H -0.773 -1.223 2.384; H 0.007 -2.333 1.549; H -2.298 0.811 1.011; H 1.666 1.598 -1.329; O 1.861 -1.300 3.560; H 2.532 -0.995 4.189; H 0.985 -1.045 3.935; O 1.256 -3.397 1.857; H 1.619 -2.843 2.580; H 1.898 -3.269 1.118; O -3.895 0.292 1.187; H -3.792 -0.692 1.153; H -4.234 0.481 2.075; O 2.111 2.488 2.394; H 1.961 1.628 1.929; H 2.790 2.296 3.060; O 2.905 -2.829 -0.329; H 3.494 -2.070 -0.144; H 2.098 -2.394 -0.691; O -0.568 2.107 3.329; H -0.885 1.853 2.431; H 0.374 2.334 3.176; O -0.707 -0.526 3.953; H -1.360 -0.725 4.640; H -0.686 0.464 3.851; O 4.024 -0.213 0.061; H 3.170 -0.074 0.539; H 4.717 -0.022 0.711; O 3.216 1.974 -1.512; H 3.294 2.734 -0.885; H 3.646 1.224 -1.042; O 3.284 3.978 0.380; H 2.690 4.712 0.158; H 2.842 3.508 1.128; O -3.300 -2.381 0.960; H -2.342 -2.225 1.112; H -3.582 -2.949 1.693; O -2.155 -3.761 -4.768; H -2.807 -4.467 -4.647; H -2.285 -3.167 -3.993"}], "run_times": ["a search by a learned potential (OrbMol-v2, with a cheap continuum), with single points by B3LYP-D4 in C-PCM water in PySCF, 3 runs (3 to 14 atoms): 18 to 81 s each on 8 vCPUs (AMD EPYC, Intel Xeon).", "relaxation of the likeliest forms by B3LYP-D4 in C-PCM water, in PySCF, 2 runs (14 to 23 atoms): 387 to 931 s each on 8 vCPUs (AMD EPYC).", "a search by a learned potential (OrbMol-v2, with a cheap continuum), with single points and forces by B3LYP-D4 in C-PCM water in PySCF, 2 runs (20 to 26 atoms): 181 to 683 s each on 8 vCPUs (AMD EPYC).", "relaxation of the likeliest forms by B3LYP-D4 in C-PCM water, in PySCF, 3 runs (3 to 12 atoms): 17 to 184 s each on 4 vCPUs (AMD EPYC, Intel Xeon).", "vibrations by B3LYP-D4 in C-PCM water, in PySCF, 3 runs (3 to 12 atoms): 5 to 230 s each on 4 vCPUs (AMD EPYC, Intel Xeon).", "def2-TZVPD single points in PySCF, in four functionals in SMD water, and in ωB97M-V also in C-PCM and a vacuum, 14 runs (3 to 23 atoms): 11 to 944 s each on 4 vCPUs (AMD EPYC, Intel Xeon).", "vibrations by B3LYP-D4 in C-PCM water, in PySCF, 3 runs (14 to 20 atoms): 143 to 504 s each on 16 vCPUs (AMD EPYC, Intel Xeon).", "a search for forms with more bound waters by a learned potential (OrbMol-v2, with a cheap continuum), with single points by B3LYP-D4 in C-PCM water in PySCF, 2 runs (17 to 23 atoms): 41 to 48 s each on 8 vCPUs (AMD EPYC).", "a search of outer waters by a learned potential (OrbMol-v2, with a cheap continuum), 8 runs (48 to 56 atoms): 484 to 1,056 s each on 32 vCPUs (AMD EPYC, Intel Xeon).", "relaxation with outer waters by B3LYP-D4 in C-PCM water, in PySCF, 13 runs (48 to 56 atoms): 409 to 1,505 s each on 16 vCPUs (AMD EPYC, Intel Xeon).", "a search of outer waters by a learned potential (OrbMol-v2, with a cheap continuum), with a closed-shell stand-in for the centre, 5 runs (50 to 56 atoms): 758 to 1,471 s each on 32 vCPUs (AMD EPYC, Intel Xeon).", "def2-TZVPD single points in PySCF, in three functionals in SMD water, 7 runs (48 to 50 atoms): 724 to 1,145 s each on 16 vCPUs (AMD EPYC).", "vibrations with outer waters by B3LYP-D4 in C-PCM water, in PySCF, 10 runs (48 to 56 atoms): 1,331 to 2,315 s each on 32 vCPUs (AMD EPYC, Intel Xeon).", "def2-TZVPD single points in PySCF, in three functionals in SMD water (56 atoms): 1,179 s on 32 vCPUs (AMD EPYC)."]}